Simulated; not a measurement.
{"fragment": "CH2C(CH)NCH", "formula": "C4H4N", "face": "CoSi₂(111)", "about": "Part of a network of reactions for the thermal atomic layer deposition of CoSi2 on itself. The slab was cut from the crystal at rev-vdW-DF2's lattice (a = 5.349 Å), and is 10.7 Å thick, with its lowest 50% of atoms held and Si outermost. In rev-vdW-DF2 it had the lowest surface energy of 18 endings of 9 low-index faces that aren't polar, each in its smallest cell, at chemical potentials midway between those of the film's equilibria with its two neighbouring solids. In rev-vdW-DF2's tests of this slab with Cl, CO and an adatom, a finer k-mesh than the energies' moved an energy of adsorption by up to 0.02 eV (1.6%), a wider cell (where the site was the same) by 0.01 eV (1.2%), and more held layers by 0.09 eV (7.5%), where the percentages are of those energies' mean size.", "method": "Plane-wave PAW DFT. rev-vdW-DF2 made the structures and vibrations, from starts that learned potentials proposed, and r²SCAN+rVV10, optB88-vdW and RPBE are single points on those structures. optB88-vdW is close kin to rev-vdW-DF2, so their agreement shows little, and RPBE has no dispersion, so it binds large fragments too weakly. A star marks what is adsorbed. Each fragment is alone in its cell on a clean face, where a film that grows is crowded and rough. Energies are electronic, with no zero-point energy unless they say so. The slab is Co36Si72, with its lowest 54 atoms held, in a cell of 1.12 nm² by 27.5 Å, with a dipole correction. Its k-mesh is 2×2 shifted for structures and 3×3 shifted for energies, which are extrapolated from a Gaussian smearing of 0.2 eV. Each energy had a search for lower electronic states. rev-vdW-DF2's also tested for a magnet, and the other methods have spin only where it found one. Free molecules and solids were relaxed in rev-vdW-DF2 too, in cells and meshes of their own, and each method has one cutoff for them and the slab. Atoms count as bonded within 1.22 times the sum of their covalent radii plus 0.1 Å, and hollows of different stacking aren't told apart. Wavenumbers are with the slab held still, so by the reduced mass the stretch of a bond to one of its atoms is too low, by up to about half where that atom is much the lighter.", "search": "The learned potential PET-MAD relaxed 112 starts, which were made by docking it at random sites. It then tried 96 changes to the lowest. Another learned potential relaxed 144 more starts. DFT relaxed 5 of the proposed structures.", "known_errors": ["Against 9 binding energies of H, O and small molecules on Ru, Rh and Ir, derived from measurements, the mean absolute error was 0.33 eV (29% of the mean size) in rev-vdW-DF2, 0.49 (43%) in r²SCAN+rVV10, 0.33 (29%) in optB88-vdW and 0.29 (25%) in RPBE. In rev-vdW-DF2, all of them were too strong. RPBE's error is mostly that of NH₃ and two alkanes, which it binds too weakly or not at all. In rev-vdW-DF2, 7 differences between them of over 0.2 eV (0.61 on average) were 25% off, and 100% had the right sign. So rev-vdW-DF2 missed our pass mark (0.2 eV and 25%, with differences under 50% off and 85% right in sign). Trends between faces are barely tested. No measured case had a halogen, a precursor or a large ligand, or was on Mo or a compound.", "A random 75 early fragments were searched again, about three times as hard and from another seed. In rev-vdW-DF2 that found a state over 0.1 eV lower (3% of a mean formation energy) in 6 of them, by at most 0.8 eV. The larger ones among them had had about 50 to 65 starts on PET-MAD, where later ones have 112."], "first_starts_that_became_something_else_on_PET-MAD": {"cyclo[C(NCH)CH2CH]*": 6, "cyclo[C(CH2)CHCHN]*": 1}, "formation_energy_eV": {"reaction": "4 CH4(g) + NH3(g) → CH2C(CH)NCH* + 7.5 H2(g)", "rev-vdW-DF2": 5.16, "r²SCAN+rVV10": 5.57, "optB88-vdW": 5.13, "RPBE": 6.74, "range": "1.61 eV, 28% of their mean size (0.44 eV without RPBE)", "signs": "agree"}, "in_rev-vdW-DF2": {"bonded": "C to 1 Si (×2); C to 1 Co and 1 Si", "bonds_to_the_slab_Å": {"C1–Si(s)": [1.92], "C5–Si(s)": [1.86], "C5–Co(s)": [2.11], "C7–Si(s)": [1.93]}, "own_bonds_Å": {"C1–H2": 1.1, "C1–N3": 1.28, "N3–C4": 1.39, "C4–C5": 1.42, "C5–H6": 1.1, "C4–C7": 1.49, "C7–H8": 1.1, "C7–H9": 1.1}, "bader_charge_e": -1.9, "bader_charges_e": {"C1": 0.06, "H2": 0.07, "N3": -1.12, "C4": 0.35, "C5": -0.81, "H6": 0.04, "C7": -0.58, "H8": 0.05, "H9": 0.04}, "work_function_eV": {"clean": 5.15, "with_it": 4.86}, "d_band_centre_of_the_bonded_atoms_when_clean_eV": -1.26, "largest_move_of_a_slab_atom_Å": 0.14, "poses_and_their_eV_above_it_on_the_structures_mesh": [["C to 1 Si (×2); C to 1 Co and 1 Si", 0.0], ["C to 1 Co and 1 Si (×2); C to 1 Si", 0.14], ["C to 1 Co and 1 Si (×2); N to 1 Co and 1 Si; C to 1 Si", 0.15], ["C to 1 Co and 1 Si (×2); N to 1 Co and 1 Si", 0.16], ["C to 1 Co and 1 Si (×2); N to 1 Si; C to 1 Co", 0.27]], "structure_Å": "C1 0.00 0.00 1.87; H2 -0.84 -0.39 2.46; N3 0.87 0.75 2.45; C4 2.06 1.07 1.82; C5 2.78 -0.03 1.29; H6 2.35 -1.00 1.58; C7 2.50 2.49 1.88; H8 1.89 3.07 2.58; H9 3.57 2.59 2.13; Si(s) 0.19 -0.37 0.00; Co(s) 2.14 0.68 -0.60; Si(s) 4.18 -0.33 0.10; Si(s) 2.23 3.00 0.04"}, "run_times": ["a search for a fragment's poses with the learned potential PET-MAD (117 atoms): 1,221 s on 16 vCPUs (AMD EPYC).", "relaxations with a learned potential, and not DFT (117 atoms): 24 s on one shared H100.", "rev-vdW-DF2 relaxation of a slab, 6 runs (108 to 117 atoms): 32 to 141 s each on 16 vCPUs (AMD EPYC).", "rev-vdW-DF2 single point on a slab, with a search for lower electronic states, 3 runs (108 to 117 atoms): 19 to 431 s each on 16 vCPUs (AMD EPYC).", "r²SCAN+rVV10 single point on a slab, with a search for lower electronic states, 2 runs (108 to 117 atoms): 115 to 217 s each on 16 vCPUs (AMD EPYC).", "optB88-vdW single point on a slab, with a search for lower electronic states, 2 runs (108 to 117 atoms): 45 to 53 s each on 16 vCPUs (AMD EPYC).", "RPBE single point on a slab, with a search for lower electronic states, 2 runs (108 to 117 atoms): 34 to 65 s each on 16 vCPUs (AMD EPYC).", "rev-vdW-DF2 force constants of an adsorbate by finite differences in the DFT code, 2 runs (117 atoms): 354 to 616 s each on 16 vCPUs (AMD EPYC)."]}